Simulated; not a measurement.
{"formula": "NbTeI3", "space_group": "P2/c", "property": "relaxed structure and formation energy", "method": {"name": "r²SCAN+rVV10", "program": "our DFT code", "known_error": "On crystals of molecules or chains in our tests, it missed measured formation enthalpies by 0.07 eV per atom and volumes by 3% on average. Its competing phases and elements may have used any of our builds. Put on one zero, their energies agreed within 0.13 meV per atom in nine of ten, but about one magnetic run in fifty ended in another state."}, "notes": ["A learned potential took the relaxation's first steps, and DFT finished it. No distortion of lower symmetry was looked for, except any that an order of spins or orbitals brings, so the crystal may be unstable against one.", "The values with spin–orbit coupling rest on a further run, with no atom moved. All the others leave it out. In our tests on six compounds, our DFT code and VASP differed by 0.01 eV per atom on average in the coupling's effect on the formation energy.", "The hull is built from a list of measured and predicted phases of these elements, in the same method. Most of those were relaxed by a learned potential and then loosely by DFT, which in a few left the potential's cell as it was.", "In our tests the cohesive energies of 22 transition metals missed by 0.4 eV per atom on average, and a compound carries its elements' errors in proportion.", "A label such as I1 counts that element's sites, in the structure's order.", "The formation energy is relative to bcc Nb, trigonal Te and solid I₂."], "caution": "Some of these results are doubtful; see the notes after them.", "structure": {"cell": {"a": 7.162, "b": 7.465, "c": 13.511, "beta": 98.52}, "sites": [["Nb", "4g", 0.0654, 0.1443, 0.1531], ["Te", "4g", 0.1762, 0.4156, 0.3023], ["I", "4g", 0.1509, 0.1883, 0.5449], ["I", "4g", 0.2596, 0.0621, 0.8074], ["I", "4g", 0.3642, 0.2955, 0.0705]], "relaxed_in": "r²SCAN+rVV10", "before_relaxation": {"source": "a calculated one from the Materials Project", "space_group": "P2/c", "cell": {"a": 7.368, "b": 7.688, "c": 13.678, "beta": 98.33}, "sites": [["Nb", "4g", 0.0657, 0.1388, 0.1535], ["Te", "4g", 0.1705, 0.4023, 0.3016], ["I", "4g", 0.1463, 0.1843, 0.5419], ["I", "4g", 0.2515, 0.0652, 0.806], ["I", "4g", 0.3614, 0.2849, 0.0747]]}}, "values": {"formation_energy_eV_per_atom": -0.554, "energy_above_hull_meV_per_atom": 0, "cohesive_energy_eV_per_atom": 3.28, "band_gap_eV": 0.66, "gap_is_direct": false, "least_direct_gap_eV": 0.69, "density_g_per_cm3": 5.59, "volume_Å3_per_atom": 35.72, "magnetic_order": "none", "formation_energy_with_spin_orbit_eV_per_atom": -0.543, "band_gap_with_spin_orbit_eV": 0.65, "least_direct_gap_with_spin_orbit_eV": 0.68, "dimensions_of_bonding": 1, "is_polar": false, "nearest_neighbours_Å": {"Te–Te": 2.7, "Nb–I": 2.79, "Nb–Te": 2.79}, "neighbours": {"Nb": "2 Te at 2.79 and 2.88 Å, 5 I (2 at 2.79, 2 at 2.91 and 1 at 2.99 Å) and 1 Nb at 2.91 Å", "Te": "1 Te at 2.70 Å and 2 Nb at 2.79 and 2.88 Å", "I1": "2 Nb at 2.91 and 2.99 Å (104° apart)", "I2": "2 Nb at 2.79 and 2.91 Å (61° apart)", "I3": "1 Nb at 2.79 Å"}, "lowest_mixture_of_other_formulas": [{"formula": "NbI5", "space_group": "P-1", "share_of_atoms": 0.429, "formation_energy_eV_per_atom": -0.526, "structure_is_from": "the Materials Project"}, {"formula": "Nb3TeI7", "space_group": "P6_3mc", "share_of_atoms": 0.314, "formation_energy_eV_per_atom": -0.676, "structure_is_from": "the Materials Project"}, {"formula": "NbTe4I", "space_group": "P-1", "share_of_atoms": 0.257, "formation_energy_eV_per_atom": -0.383, "structure_is_by_analogy": true}], "energy_above_that_mixture_meV_per_atom": -17}, "notes_on_the_results": {"notes": ["With a gap as narrow as this crystal's, r²SCAN+rVV10 can put the wrong valley lowest, as it does in Ge.", "Through its 2 Te and 5 I, Nb shares a face with 1 Nb, and an edge with 1 Nb.", "The strongest bonds, judged by their lengths, form chains, and the shortest contact between those is Te–I at 3.59 Å.", "Another structure of this formula, one built by analogy with a form of NbSeI₃, in space group C2/c, lies 8 meV per atom above the crystal.", "No lower state came from starting with parallel or opposed spins.", "The band gap is indirect, from Γ to the zone-boundary point k = (0.5, 0.5, 0). The least direct gap lies at Γ. Here k is in the reciprocal axes of the conventional cell.", "At its size, the gap in r²SCAN+rVV10 is typically 20 to 40% too narrow, by our tests, and can be under half the real one."]}, "run_times": {"relaxation_and_ground_state": ["Our DFT code, r²SCAN+rVV10 single point, 5 runs (20 atoms): from 7 s (24 k-points, light settings) to 19 s (24 k-points, spin-polarised, light settings) on 16 vCPUs (AMD EPYC), summing to 70 s.", "Our DFT code, r²SCAN+rVV10 relaxation, 2 runs (20 atoms): 20 s (60 k-points, 2 steps) and 28 s (24 k-points, 8 steps) on 16 vCPUs (AMD EPYC).", "Our DFT code, r²SCAN+rVV10 single point with band energies, 3 runs (20 atoms, 36 k-points): from 12 s (bands at 20 k-points) to 29 s (bands at 73 k-points) on 16 vCPUs (AMD EPYC), summing to 59 s.", "Our DFT code, r²SCAN+rVV10+SOC single point with band energies (20 atoms, 24 k-points, bands at 11 k-points): 36 s on 16 vCPUs (AMD EPYC).", "Together these used 57 vCPU-minutes."]}}